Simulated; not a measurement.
{"formula": "Mg2Ni2Ta2O9", "space_group": "P-3c1", "property": "relaxed structure and formation energy", "method": {"name": "r²SCAN+U (U = 2.4 eV on Ni)", "program": "dft", "known_error": "On oxides and halides with a U in our tests, it missed measured formation enthalpies by 0.03 eV per atom and volumes by 1% on average. Its competing phases and elements may have used any of our builds. Put on one zero, their energies agreed within 0.13 meV per atom in nine of ten, but about one magnetic run in fifty ended in another state."}, "notes": ["A learned potential took the relaxation's first steps, and DFT finished it. No distortion of lower symmetry was looked for, except any that an order of spins or orbitals brings, so the crystal may be unstable against one.", "The values with spin–orbit coupling rest on a further run, with no atom moved and the spins started along c. All the others leave it out.", "The hull is built from a list of measured and predicted phases of these elements, in the same method. Most of those were relaxed by a learned potential and then loosely by DFT, which in a few left the potential's cell as it was.", "The energies of the metals with a U, and of O₂, F₂ and Cl₂, each have a shift that is fitted to measured formation enthalpies.", "A label such as O1 counts that element's sites, in the structure's order.", "The formation energy is relative to hcp Mg, Ni's fitted energy, bcc Ta and O₂'s fitted energy.", "Our list of phases has no other structure of this formula, so none was compared.", "The relaxed crystal is itself among the listed phases, one from the Materials Project.", "In our tests on oxides of divalent Mn or Ni, the gap in r²SCAN with a U was mostly too narrow, by up to 1.8 eV.", "r²SCAN+U can choose the wrong magnetic order, or give one to a crystal that really has none."], "caution": "Some of these results are doubtful; see the notes after them.", "values": {"formation_energy_eV_per_atom": -2.667, "energy_above_hull_meV_per_atom": 20, "band_gap_eV": 3.99, "gap_is_direct": true, "least_direct_gap_eV": 3.99, "density_g_per_cm3": 6.97, "volume_Å3_per_atom": 10.66, "magnetic_order": "antiferromagnetic", "kind_of_order_is_decided_in_this_method": true, "net_moment_μB_per_formula_unit": 0.0, "formation_energy_with_spin_orbit_eV_per_atom": -2.665, "band_gap_with_spin_orbit_eV": 3.92, "dimensions_of_bonding": 3, "is_polar": false, "nearest_neighbours_Å": {"Ta–O": 1.9, "Mg–O": 2.02, "Ni–O": 2.08}, "neighbours": {"Mg": "6 O (3 at 2.02 and 3 at 2.19 Å) [MgO₆ octahedron, angles 79 to 104°]", "Ni": "6 O (3 at 2.08 and 3 at 2.10 Å) [NiO₆ octahedron, angles 83 to 98°]", "Ta": "6 O (3 at 1.90 and 3 at 2.11 Å) [TaO₆ octahedron, uneven bonds, angles 75 to 103°]", "O1": "2 Mg at 2.02 Å and 2 Ta at 2.11 Å", "O2": "1 Ta at 1.90 Å, 2 Ni at 2.08 and 2.10 Å and 1 Mg at 2.19 Å"}, "shortest_distances_of_other_pairs_Å": {"Mg–Ni": 2.83, "Ni–Ni": 2.99, "Ta–Ta": 3.01, "Mg–Ta": 3.05, "Mg–Mg": 3.4, "Ni–Ta": 3.48}, "lowest_mixture_of_other_formulas": [{"formula": "MgTa2O6", "space_group": "Pbcn", "share_of_atoms": 0.4, "formation_energy_eV_per_atom": -3.239, "structure_is_by_analogy": true}, {"formula": "Mg4Ta2O9", "space_group": "P-3c1", "share_of_atoms": 0.333, "formation_energy_eV_per_atom": -3.187, "structure_is_from": "the Materials Project"}, {"formula": "NiO", "space_group": "Fm-3m", "share_of_atoms": 0.267, "formation_energy_eV_per_atom": -1.234, "structure_is_from": "the Materials Project"}], "energy_above_that_mixture_meV_per_atom": 20}, "structure": {"cell": {"a": 5.145, "c": 13.957}, "sites": [["Mg", "4d", "1/3", "2/3", 0.1909], ["Ni", "4d", "1/3", "2/3", 0.4878], ["Ta", "4c", 0, 0, 0.1422], ["O", "6f", 0.2884, 0, 0.25], ["O", "12g", 0.0261, 0.3473, 0.5844]], "relaxed_in": "r²SCAN+U (U = 2.4 eV on Ni)", "before_relaxation": {"source": "a calculated one from the Materials Project", "space_group": "P-3c1", "cell": {"a": 5.194, "c": 14.129}, "sites": [["Mg", "4d", "1/3", "2/3", 0.1897], ["Ni", "4d", "1/3", "2/3", 0.4868], ["Ta", "4c", 0, 0, 0.1429], ["O", "6f", 0.2887, 0, 0.25], ["O", "12g", 0.0264, 0.3471, 0.5846]]}}, "notes_on_the_results": {"notes": ["Through its 6 O, Mg shares a face with 1 Ni, edges with 3 Ta, and corners with 3 Mg (Mg–O–Mg 115°), 3 Ni and 3 Ta. Through its 6 O, Ni shares a face with 1 Mg, edges with 3 Ni, and corners with 3 Mg and 6 Ta. Through its 6 O, Ta shares a face with 1 Ta, edges with 3 Mg, and corners with 3 Mg and 6 Ni.", "The MgTa₂O₆ in the mixture lies 6 meV per atom below a measured form, which is in space group P4_2/mnm (COD 2002433).", "In rougher runs, whose k-points may differ, another magnetic order lies only 1.6 meV per Ni above the one that is given, and has a gap in r²SCAN+U that is about 0.4 eV narrower.", "Occupations of the d shells' natural orbitals, out of 1 for each spin, with U = 2.4 eV on Ni: Ni, majority 1.00 × 3, 0.99 × 2 and minority 1.00 × 3, 0.13 × 2.", "The band gap is direct, at K."]}, "run_times": {"relaxation_and_ground_state": ["The learned potential PET-OMat, first guess at the structure, which DFT may not use (30 atoms): 8 s on 4 vCPUs (AMD EPYC).", "r²SCAN+U single point, 11 runs: from 10 s (30 atoms, 36 k-points, spin-polarised, light settings) to 2.6 min (30 atoms, 144 k-points, spin-polarised) on 4 vCPUs, summing to 11 min.", "r²SCAN+U single point, 3 runs (spin-polarised, light settings): from 10 s (30 atoms, 36 k-points) to 14 s (60 atoms, 18 k-points) on 16 vCPUs (AMD EPYC), summing to 36 s.", "r²SCAN+U relaxation (30 atoms, 36 k-points, spin-polarised, 5 steps): 25 s on 4 vCPUs (Intel Xeon 6975P-C).", "r²SCAN+U single point with band energies, 2 runs (30 atoms, spin-polarised): 63 s (36 k-points, bands at 8 k-points) and 2.3 min (144 k-points, bands at 49 k-points) on 4 vCPUs (Intel Xeon).", "r²SCAN+U single point with band energies (30 atoms, 144 k-points, bands at 21 k-points, spin-polarised): 4 s on one H100 GPU.", "r²SCAN+U+SOC single point with band energies (30 atoms, 36 k-points, bands at 8 k-points): 14 min on 4 vCPUs (Intel Xeon 6975P-C).", "Together these used 2.0 vCPU-hours and 4 s of an H100."]}}